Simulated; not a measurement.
{"formula": "P2Te2O9", "space_group": "Cc", "property": "effective masses", "method": {"name": "r²SCAN without spin–orbit coupling or phonons, as the bare bands' conductivity masses, averaged over each edge's carriers at 300 K", "program": "The DFT code and BoltzTraP2 26.3.1"}, "notes": ["A carrier's mass is the harmonic mean over directions.", "The distance to the next band is the least at one k-point, among the states within 0.1 eV of the edge.", "Spin–orbit coupling on its heavy atoms can change the masses markedly.", "Coordinates of k are in the reciprocal axes of the conventional cell.", "The remaining notes are on the crystal's structure and ground state.", "The gap in r²SCAN is typically 20 to 30% too narrow, by our tests.", "With spin–orbit coupling a gap in r²SCAN is usually too narrow, so it needn't be nearer the real one than the gap without."], "caution": "Some of these results are doubtful; see the notes after them.", "values": {"electron_mass_mₑ": 4.7, "electron_masses_by_direction_mₑ": {"at 24° from a": 3.5, "along b": 5.3, "at 6° from [101]": 6.0}, "electron_density_of_states_mass_mₑ": 5.5, "effective_density_of_conduction_states_at_300_K_per_cm3": 3.3e+20, "conduction_bottom_at": "near k = (0.09, 1, 0.17)", "distance_to_the_next_conduction_band_eV": 0.0, "hole_mass_mₑ": 3.4, "hole_masses_by_direction_mₑ": {"along b": 2.6, "at 11° from [101]": 3.3, "at 21° from [10−1]": 5.0}, "hole_density_of_states_mass_mₑ": 3.5, "effective_density_of_valence_states_at_300_K_per_cm3": 1.6e+20, "valence_top_at": "zone-boundary point k = (0, 1, 0)", "distance_to_the_next_valence_band_eV": 0.08}, "structure": {"cell": {"a": 5.373, "b": 13.675, "c": 9.606, "beta": 103.4}, "sites": [["P", "4a", 0, 0.0971, 0], ["P", "4a", 0.0588, 0.1832, 0.5913], ["Te", "4a", 0.0252, 0.4697, 0.0574], ["Te", "4a", 0.256, 0.2104, 0.2947], ["O", "4a", 0.0051, 0.2039, 0.9519], ["O", "4a", 0.0103, 0.1909, 0.4268], ["O", "4a", 0.0411, 0.2831, 0.6618], ["O", "4a", 0.0736, 0.0934, 0.1651], ["O", "4a", 0.1932, 0.0352, 0.9415], ["O", "4a", 0.2297, 0.4455, 0.4416], ["O", "4a", 0.3296, 0.1407, 0.6469], ["O", "4a", 0.3566, 0.3842, 0.1314], ["O", "4a", 0.4754, 0.1082, 0.3872]], "relaxed_in": "r²SCAN", "starting_structure": "a measured one from the Crystallography Open Database"}, "ground_state": {"method": "r²SCAN", "program": "dft", "energy_above_hull_meV_per_atom": 0, "magnetic_order": "none"}, "notes_on_the_results": {"notes": ["The conduction band comes within 0.02 eV of its bottom at the zone-boundary point k = (0, 1, 0) too."], "on_the_method": {"known_error": "We have no test on bands as narrow as its electrons' and holes', whose masses depend strongly on the functional, and whose real carriers often hop as small polarons."}}, "run_times": {"this_property": ["r²SCAN single point with band energies, 6 runs (26 atoms, 30 k-points): from 14 s (bands at 33 k-points) to 56 s (bands at 320 k-points) on 16 vCPUs (AMD EPYC), summing to 3.8 min.", "r²SCAN single point with band energies (26 atoms, 30 k-points, bands at 1 k-point): 15 s on 4 vCPUs (AMD EPYC).", "BoltzTraP2, band interpolation and Boltzmann transport (26 atoms, 6 bands, 503 irreducible k-points): 31 s on 4 vCPUs (AMD EPYC).", "Together these used 64 vCPU-minutes."]}}